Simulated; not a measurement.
{"formula": "Ta4Co5As5", "space_group": "I-4", "property": "point defect", "of": {"defect": "As vacancy", "site": ["As", "2c", 0, 0.5, 0.25]}, "method": {"name": "HSE06 supercell at one k-point, with the atoms held where r²SCAN left them after a search in PBEsol, and corrected for its size", "program": "VASP 6.6.1, with our DFT code for the band gap and the permittivities, and pydefect 0.10.1 for the correction"}, "notes": ["This method has missed carriers that trap themselves on low-spin Co in its oxides, so it may miss one on Co here, and a level near a band edge may in truth be deeper.", "Each charge's spin was chosen at a k-point that splits degenerate levels, and in PBEsol unless another came close there, so a higher one may be the true one.", "The remaining notes are on the crystal's structure and ground state.", "The gap in r²SCAN is typically 20 to 30% too narrow, by our tests."], "caution": "Some of these results are doubtful; see the notes after them.", "values": {"host_band_gap_eV": 1.89, "stable_charges": [1, 0, -1, -2], "further_charges_may_be_stable": true, "transition_levels": [{"charges": "+1/0", "above_valence_band_eV": 1.13, "below_conduction_band_eV": 0.76}, {"charges": "0/-1", "above_valence_band_eV": 1.34, "below_conduction_band_eV": 0.54}, {"charges": "-1/-2", "above_valence_band_eV": null, "below_conduction_band_eV": null}]}, "structure": {"cell": {"a": 8.854, "c": 5.656}, "sites": [["Ta", "8g", 0.0979, 0.2003, 0.2517], ["Co", "2a", 0, 0, 0], ["Co", "8g", 0.1061, 0.7095, 0.4876], ["As", "2c", 0, 0.5, 0.25], ["As", "8g", 0.0946, 0.2124, 0.7512]], "relaxed_in": "r²SCAN", "starting_structure": "a calculated one from the Open Quantum Materials Database"}, "ground_state": {"method": "r²SCAN", "program": "our DFT code", "energy_above_hull_meV_per_atom": 0, "magnetic_order": "none"}, "notes_on_the_results": {"notes": ["Charges from +3 to −3 were calculated, in a supercell of 56 atoms whose images lie 10.5 Å apart. There, at one mean-value k-point, away from Γ, VASP relaxed 18 defect structures with PBEsol, and then, with r²SCAN, the best at each charge that the defect held. A relaxation stops, often at its first step in the second functional, once it is predicted to gain under 4 meV more in the first or 8 meV in the second, and that gain is counted. One that runs out of steps may have up to 50 meV left. The size correction (after Kumagai and Oba) uses a static permittivity of 25. Of two sites it is on the one that is lowest at a charge of +1, by 0.05 eV in PBEsol. Its other charges were started only there, and on another site its levels may differ.", "VASP then ran HSE06 on four of the defect's structures and on the perfect cell, with the atoms held. Those are the states that were stable in r²SCAN or might become so, and the hybrid hasn't tested any other charge. The valence-band top is the perfect cell's highest level, moved by r²SCAN's step from its k-point to the true top, and the gap of 1.9 eV is HSE06's by our DFT code. These values leave out spin–orbit coupling, which narrows the ground state's gap by 0.02 eV.", "A carrier that is widely spread in r²SCAN isn't shown to be localised in the hybrid. In so small a cell its exchange with itself and the size correction then make its level too deep, so that isn't settled.", "As the Fermi level rises through the gap, the defect's charge seems to go from +1 to 0, then −1, then −2. (+1/0) lies 1.13 eV above the valence-band top and 0.76 eV below the conduction-band bottom. (0/−1) lies 1.34 eV above the valence-band top and 0.54 eV below the conduction-band bottom. (−1/−2) isn't settled, and came out 1.52 eV above the valence-band top and 0.37 eV below the conduction-band bottom.", "Counting from the valence-band top, the study from r²SCAN's energies, in the same gap, has (+1/0) at 1.18 eV; (0/−1) at 1.37 eV; (−1/−2) at 1.59 eV.", "At a charge of +1, its 4 nearest Co (at first 2.48 Å away) move by under 0.05 Å on average, and its 4 nearest Ta (at first 2.79 Å away) move by under 0.05 Å on average. At a charge of 0, with one unpaired electron and 65% of the atoms' spin on three Co, its 4 nearest Co (at first 2.48 Å away) move by under 0.05 Å on average, and its 4 nearest Ta (at first 2.79 Å away) move about 0.05 Å inwards. At a charge of −1, with two unpaired electrons and 67% of the atoms' spin on four Co, its 4 nearest Co (at first 2.48 Å away) move about 0.05 Å outwards, and its 4 nearest Ta (at first 2.79 Å away) move about 0.05 Å inwards. At a charge of −2, with one unpaired electron and 60% of the atoms' spin on three Co, its 4 nearest Co (at first 2.48 Å away) move about 0.05 Å outwards, and its 4 nearest Ta (at first 2.79 Å away) move about 0.1 Å inwards.", "The study in r²SCAN has these doubts, which the hybrid hasn't tested. A separate search, for the crystal's doping limits, found this defect lower, with a formation energy at the valence-band top of 1.94 eV at a charge of +3, 5.41 eV at −1, 6.83 eV at −2, 8.53 eV at −3 and 10.42 eV at −4, though perhaps on another site. So a stable charge or a level may be missing or wrong here.", "In r²SCAN another spin lay about as low at a charge of −1 and −2. The hybrid wasn't run with that spin, so such a charge may be more stable than it seems here.", "The charge 0 is stable by only 0.11 eV, which is within this method's error, so it may not be stable at all. HSE06 may make the gap of a non-magnetic compound of Co far too wide, as it does pyrite's by over 1 eV, so levels may lie nearer one edge or both than is given."], "on_the_method": {"known_error": "This sort of defect wasn't checked systematically, but donors' levels deeper than 0.1 eV were 0.3 eV from measured ones on average, and anion vacancies' 0.5 eV."}}, "run_times": {"this_property": ["Our DFT code, r²SCAN single point (14 atoms, 45 k-points): 15 s on 4 vCPUs (AMD EPYC).", "Our DFT code, HSE06 single point with band energies (14 atoms, 81 k-points, bands at 7 k-points): 3.9 min on 16 vCPUs (AMD EPYC).", "Our DFT code, r²SCAN single point with band energies (14 atoms, 5×5×5 k-mesh, bands at 4 k-points): 26 s on 4 vCPUs (AMD EPYC).", "Our DFT code, r²SCAN DFPT Γ-point phonons, permittivity and Born charges with their ground state (14 atoms, 96 k-points, further k-points of its own for the field's response): 77 s on 16 vCPUs (AMD EPYC).", "pydefect, finite-size charge corrections, 26 runs: 2 to 4 s each on 4 vCPUs (AMD EPYC), summing to 64 s.", "Its runs, timed or not, include those on the perfect crystal, and the semilocal search for the defect's structures."]}}